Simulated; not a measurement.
{"formula": "Rh5Cu2GaB2", "space_group": "P4/mbm", "property": "electric field gradients and quadrupole couplings", "method": {"name": "r²SCAN", "program": "dft", "known_error": "In our tests on 74 crystals, 83 quadrupole couplings of various elements lay typically 10% from the measured ones, and within 25% four times in five, though small ones can be far off."}, "notes": ["The gradients are for atoms at rest. Vzz is the tensor's principal value of largest size. A coupling is the size of eQVzz/h, for the isotope's tabulated quadrupole moment Q (Stone, IAEA, INDC(NDS)-0833, 2021). A site's number counts its element's sites in the structure's order."], "caution": "Some of these results are doubtful; see the notes after them.", "structure": {"cell": {"a": 9.241, "c": 2.84}, "sites": [["Rh", "2c", 0, 0.5, 0.5], ["Rh", "8j", 0.071, 0.2137, 0.5], ["Cu", "4g", 0.1772, 0.6772, 0], ["Ga", "2a", 0, 0, 0], ["B", "4g", 0.3722, 0.8722, 0]], "relaxed_in": "r²SCAN", "starting_structure": "a calculated one from the Alexandria database"}, "values": {"sites": {"Rh1": {"Vzz_1e21_V_per_m2": 2.19, "asymmetry": 0.91}, "Rh2": {"Vzz_1e21_V_per_m2": -1.12, "asymmetry": 0.96}, "Cu": {"Vzz_1e21_V_per_m2": -0.75, "asymmetry": 0.41, "Vzz_axis": "at right angles to c", "isotope": "63Cu", "quadrupole_coupling_size_MHz": 3.99, "highest_NQR_line_MHz": 2.05}, "Ga": {"Vzz_1e21_V_per_m2": 2.22, "asymmetry": 0.0, "isotope": "69Ga", "quadrupole_coupling_size_MHz": 9.16, "highest_NQR_line_MHz": 4.58}, "B": {"Vzz_1e21_V_per_m2": 0.37, "asymmetry": 0.43, "isotope": "11B", "quadrupole_coupling_size_MHz": 0.368, "highest_NQR_line_MHz": 0.19}}}, "ground_state": {"method": "r²SCAN", "program": "dft", "energy_above_hull_meV_per_atom": 48, "magnetic_order": "none"}, "notes_on_the_results": {"notes": ["By Löwdin's projections, Cu's d orbitals hold 9.74 electrons, and dxy + dx²−y² − (dxz + dyz)/2 − dz² is −0.03, with z along the axis of Vzz. These counts move charge from anions to cations, so they compare only between sites with like neighbours, and to about 0.03 electron. A positive imbalance makes Vzz more positive, but uneven p orbitals, which aren't counted, often outweigh it.", "At Rh1, Rh2, Ga and B, a coarser mesh of k-points may change the gradient by up to a quarter, or by 0.04 × 10²¹ V/m² where it is small.", "Where the asymmetry is near 1, Vzz's sign and axis say little."]}, "run_times": {"this_property": ["r²SCAN single point with electric field gradients, 2 runs (20 atoms): 16 s (352 k-points) and 24 s (750 k-points) on 16 vCPUs (Intel Xeon).", "r²SCAN single point (20 atoms, 352 k-points): 32 s on 16 vCPUs (Intel Xeon).", "Together these used 19 vCPU-minutes."]}}